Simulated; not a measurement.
{"formula": "MgPdAuIn", "space_group": "F-43m", "property": "Mössbauer parameters", "of": {"nucleus": "197Au"}, "method": {"name": "r²SCAN", "program": "dft", "known_error": "In our tests on ten salts, and no alloy, its splittings missed the measured ones by 0.4 mm/s on average, and by as much where they were small."}, "notes": ["The parameters are for atoms at rest. They are calculated with harder PAW data than usual. Velocities are for the γ ray of 77.3 keV.", "The line was fitted to shifts from −1.47 to +2.45 mm/s, so one outside that range may be further off.", "The values leave out spin–orbit coupling."], "values": {"sites": {"Au": {"isomer_shift_mm_per_s": null, "quadrupole_splitting_mm_per_s": 0}}}, "structure": {"cell": {"a": 6.541}, "sites": [["Mg", "4a", 0, 0, 0], ["Pd", "4c", 0.25, 0.25, 0.25], ["Au", "4d", 0.75, 0.75, 0.75], ["In", "4b", 0.5, 0.5, 0.5]], "relaxed_in": "r²SCAN", "starting_structure": "a calculated one from the Alexandria database"}, "ground_state": {"method": "r²SCAN", "program": "dft", "energy_above_hull_meV_per_atom": 30, "magnetic_order": "none"}, "notes_on_the_results": {"notes": ["At Au the isomer shift comes out as +2.99 mm/s.", "By Löwdin's projections, Au's d orbitals hold 9.72 electrons. These counts move charge from anions to cations, so they compare only between sites with like neighbours, and to about 0.03 electron.", "The isomer shift is against a source in Pt, from the density at the nucleus by a straight line that is fitted to the measured shifts of 12 sites. It misses those by nearly a fifth of their range, so the shift isn't given as a value."]}, "run_times": {"this_property": ["r²SCAN single point with electric field gradients, 2 runs (4 atoms, 800 eV cutoff): 34 s (18×18×18 k-mesh) and 66 s (24×24×24 k-mesh) on 4 vCPUs (AMD EPYC).", "r²SCAN single point (4 atoms, 15×15×15 k-mesh): 15 s on 4 vCPUs (AMD EPYC).", "Together these used 7.7 vCPU-minutes."]}}